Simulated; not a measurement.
{"formula": "CsCdRuBr6", "space_group": "C2", "property": "refractive index and optical absorption", "method": {"name": "r²SCAN+rVV10 by independent particles, moved to HSE06's gap, without excitons, local fields, phonons or spin–orbit coupling", "program": "dft", "known_error": "We have no test on magnets, and in our tests on 54 other crystals with direct gaps over 1.2 eV, it missed the refractive index measured below the gap by 3% on average."}, "notes": ["The onsets share the error of HSE06's gap. In our one test on a magnet of a 4d or 5d metal HSE06's gap was about 2 eV wider than the measured one, and in 44 magnetic insulators of 3d metals it missed by 0.7 eV on average.", "Coordinates of k are in the reciprocal axes of the conventional cell.", "The remaining notes are on the crystal's structure and ground state.", "Without a U, the gap in r²SCAN+rVV10 of a compound with moments on an open d shell can be several times too narrow.", "r²SCAN+rVV10 can choose the wrong magnetic order, or give one to a crystal that really has none."], "caution": "Some of these results are doubtful; see the notes after them.", "values": {"refractive_index_at_long_wavelengths": 1.91, "electronic_permittivity": 3.64, "refractive_index_at_589_nm": 2.24, "refractive_index_at_589_nm_by_polarisation": {"perpendicular to the bc plane": 1.91, "along c": 2.22, "along b": 2.58}, "birefringence_at_long_wavelengths": 0.077, "birefringence_at_589_nm": 0.665, "abbe_number": null, "onset_of_direct_absorption_at_1_per_μm_eV": 2.0, "onset_above_band_gap_eV": 0.04, "onset_of_direct_absorption_at_10_per_μm_eV": 3.59, "direct_absorption_at_589_nm_per_μm": 7.2, "efficiency_of_an_ideal_solar_cell_0.5_μm_thick_by_direct_absorption_percent": 12.3}, "structure": {"cell": {"a": 17.412, "b": 11.737, "c": 6.879, "beta": 112.81}, "sites": [["Cs", "2a", 0, 0, 0], ["Cs", "2b", 0, 0.4771, 0.5], ["Cd", "4c", 0.2469, 0.8202, 0.7284], ["Ru", "4c", 0.2488, 0.1556, 0.7635], ["Br", "4c", 0.154, 0.292, 0.8465], ["Br", "4c", 0.1557, 0.1673, 0.38], ["Br", "4c", 0.1574, 0.6612, 0.8495], ["Br", "4c", 0.1581, 0.5074, 0.2941], ["Br", "4c", 0.1591, 0.9971, 0.8036], ["Br", "4c", 0.1617, 0.8084, 0.2992]], "relaxed_in": "r²SCAN+rVV10", "starting_structure": "a calculated one from the Alexandria database"}, "ground_state": {"method": "r²SCAN+rVV10", "program": "dft", "energy_above_hull_meV_per_atom": 70, "magnetic_order": "ferromagnetic", "kind_of_order_is_decided_in_this_method": false}, "notes_on_the_results": {"notes": ["Every transition is moved up by 1.38 eV, which makes the least direct gap 1.98 eV, as in HSE06. That is also its band gap, to within 0.02 eV.", "The transition across r²SCAN+rVV10's least direct gap, at the zone-boundary point k = (0.5, 0.5, −0.5), is forbidden or nearly so: its Kane energy 2|p|²/m is under 0.01 eV. No transition at that point up to 3.0 eV higher has a mean Kane energy of 1 eV.", "Some polarisation reaches 1 per μm at 1.98 eV, and at 2.08 eV all of them do, a spread of 0.10 eV. The first polarisation lies at 4° from c and the last perpendicular to the bc plane, 86° apart.", "Up to 9 eV, the mean ε₂, smoothed by 0.1 eV, has peaks of 1.1 at 2.2 eV, 1.2 at 3.7 eV, 3.9 at 5.4 eV and 5.2 at 6.6 eV.", "Light of 589 nm lies above the direct gap, so the index there is the real part of a complex one, which we haven't tested and which can change fast with the wavelength. The mean index doesn't rise from 656 nm to 486, where it is 2.05 and 1.91, so it has no Abbe number.", "The mean indices, the absorption, its onsets and the efficiency are from n and k averaged over the three principal polarisations, whose permittivities are the eigenvalues of the complex tensor. The electronic permittivity is the mean of those eigenvalues in the static limit, and so needn't be the mean index squared. At 589 nm the three polarisations have indices of 1.91, 2.22 and 2.58, and coefficients 4πk/λ of 1.0, 9.0 and 12 per μm. The onsets that are given for single polarisations are for linear ones, which needn't be these. Where the polarisations differ much, a real film or powder can be far from their mean, depending on its grains' size and orientation.", "Sunlight (AM1.5G) offers 15.4 mA/cm² above the band gap of 1.97 eV, of which a film 500 nm thick on a mirror, with no reflection at its front, absorbs 8.1. With only the radiative loss of a perfect absorber with that gap, a film's efficiency would be 12.3%. That is as uncertain as the absorption near the edge.", "The shift exceeds the gap that it corrects, so the strength of the absorption near the edge is uncertain. Where that absorption is strong, the index is uncertain too, even at long wavelengths. In a magnet one shift for all transitions is crude, and those within an ion's own shell, which colour many such crystals, are missing.", "The remaining notes are on the crystal's structure and ground state.", "The crystal's relaxation began in space group P312 with 9 atoms in the primitive cell, and didn't keep that symmetry.", "The ground state leaves out spin–orbit coupling, which is strong on Ru, and can change or remove the moments, and with them the order and any gap."]}, "run_times": {"this_property": ["HSE06 single point with band energies (18 atoms, 12 k-points, bands at 4 k-points, spin-polarised): 3.4 min on 32 vCPUs (Intel Xeon).", "r²SCAN+rVV10 single point with independent-particle optics (18 atoms, 72 k-points, 36-point k-mesh for the optics, 208 bands, k·p interpolation between the k-points, spin-polarised): 3.4 min on 16 vCPUs (Intel Xeon).", "r²SCAN+rVV10 single point with independent-particle optics (18 atoms, 72 k-points, 1 k-point for the optics, 41 empty bands, spin-polarised): 4.5 min on 16 vCPUs (Intel Xeon).", "Together these used 3.9 vCPU-hours."]}}